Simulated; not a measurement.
{"formula": "MgPd2Zn3", "space_group": "C2/m", "property": "relaxed structure and formation energy", "method": {"name": "r²SCAN", "program": "dft", "known_error": "On alloys and other crystals with few anions or none in our tests, it missed measured formation enthalpies by 0.05 eV per atom and volumes by 1.5% on average. Its competing phases and elements may have used any of our builds. Put on one zero, their energies agreed within 0.13 meV per atom in nine of ten, but about one magnetic run in fifty ended in another state."}, "notes": ["A learned potential took the relaxation's first steps, and DFT finished it. No distortion of lower symmetry was looked for, except any that an order of spins or orbitals brings, so the crystal may be unstable against one.", "The hull is built from a list of measured and predicted phases of these elements, in the same method. Most of those were relaxed by a learned potential and then loosely by DFT, which in a few left the potential's cell as it was.", "In our tests the cohesive energies of 22 transition metals missed by 0.4 eV per atom on average, and a compound carries its elements' errors in proportion.", "The states at the Fermi level are averaged over about 0.1 eV.", "A label such as Pd1 counts that element's sites, in the structure's order.", "The formation energy is relative to hcp Mg, fcc Pd (ferromagnetic in r²SCAN, unlike the real metal; the moments lower that metal by about 10 meV per Pd atom) and hcp Zn.", "Our list of phases has no other structure of this formula, so none was compared."], "values": {"formation_energy_eV_per_atom": -0.45, "energy_above_hull_meV_per_atom": 52, "cohesive_energy_eV_per_atom": 2.84, "band_gap_eV": 0.0, "states_at_fermi_level_per_eV_per_atom": 0.28, "unenhanced_sommerfeld_coefficient_mJ_per_K2_per_mol_of_atoms": 0.66, "density_g_per_cm3": 8.18, "volume_Å3_per_atom": 14.66, "magnetic_order": "none", "dimensions_of_bonding": 3, "is_polar": false, "nearest_neighbours_Å": {"Pd–Zn": 2.58, "Mg–Pd": 2.69}, "neighbours": {"Mg": "7 Pd at 2.69 to 2.87 Å, 4 Zn (2 at 2.76, 1 at 2.78 and 1 at 3.01 Å) and 1 Mg at 2.92 Å [cuboctahedron]", "Pd1": "6 Zn (5 at 2.58 to 2.68 and 1 at 3.02 Å), 3 Mg (2 at 2.69 and 1 at 2.87 Å) and 3 Pd (2 at 2.93 and 1 at 2.99 Å) [cuboctahedron]", "Pd2": "6 Zn at 2.63 to 2.74 Å, 4 Mg (2 at 2.76 and 2 at 2.81 Å) and 2 Pd at 2.99 and 3.13 Å", "Zn1": "3 Pd (2 at 2.63 and 1 at 2.68 Å), 8 Zn at 2.66 to 2.90 Å and 1 Mg at 3.01 Å [cuboctahedron]", "Zn2": "5 Pd (2 at 2.66, 2 at 2.68 and 1 at 2.72 Å), 6 Zn (2 at 2.67, 2 at 2.69 and 2 at 2.90 Å) and 1 Mg at 2.78 Å [cuboctahedron]", "Zn3": "4 Pd (2 at 2.58, 1 at 2.74 and 1 at 3.02 Å), 6 Zn at 2.66 to 2.93 Å and 2 Mg at 2.76 Å [cuboctahedron]"}, "lowest_mixture_of_other_formulas": [{"formula": "PdZn", "space_group": "P4/mmm", "share_of_atoms": 0.5, "formation_energy_eV_per_atom": -0.596, "structure_is_from": "the Materials Project"}, {"formula": "Mg2PdZn3", "space_group": "R-3m", "share_of_atoms": 0.5, "formation_energy_eV_per_atom": -0.409, "structure_is_from": "Alexandria"}], "energy_above_that_mixture_meV_per_atom": 52}, "structure": {"cell": {"a": 14.535, "b": 3.558, "c": 8.283, "beta": 124.77}, "sites": [["Mg", "4i", 0.0917, 0, 0.4749], ["Pd", "4i", 0.2391, 0, 0.3495], ["Pd", "4i", 0.4163, 0, 0.2709], ["Zn", "4i", 0.082, 0, 0.9618], ["Zn", "4i", 0.2511, 0, 0.879], ["Zn", "4i", 0.4163, 0, 0.7871]], "relaxed_in": "r²SCAN", "before_relaxation": {"source": "a calculated one from the Alexandria database", "space_group": "C2/m", "cell": {"a": 14.705, "b": 3.595, "c": 8.376, "beta": 124.53}, "sites": [["Mg", "4i", 0.092, 0, 0.4761], ["Pd", "4i", 0.2393, 0, 0.3495], ["Pd", "4i", 0.4173, 0, 0.2734], ["Zn", "4i", 0.0821, 0, 0.9615], ["Zn", "4i", 0.2505, 0, 0.8784], ["Zn", "4i", 0.4157, 0, 0.7848]]}}, "notes_on_the_results": {"notes": ["No lower state came from starting with parallel spins.", "Its electrons could fill whole bands, but these overlap the next by at least 1.64 eV."]}, "run_times": {"relaxation_and_ground_state": ["The learned potential PET-MAD, first guess at the structure, which DFT may not use (12 atoms): 11 s on 4 vCPUs (Intel Xeon).", "r²SCAN single point, 2 runs (12 atoms): 13 s (225 k-points, light settings) and 14 s (60 k-points, spin-polarised) on 4 vCPUs (AMD EPYC).", "r²SCAN single point, 3 runs (12 atoms): from 10 s (225 k-points, spin-polarised, light settings) to 11 s (540 k-points) on 16 vCPUs (AMD EPYC), summing to 31 s.", "r²SCAN relaxation, 2 runs (12 atoms, 5 steps): 10 s (240 k-points) and 29 s (540 k-points) on 16 vCPUs (AMD EPYC).", "r²SCAN single point with band energies (12 atoms, 288 k-points, bands at 314 k-points): 27 s on 16 vCPUs (Intel Xeon).", "Together these used 28 vCPU-minutes."]}}